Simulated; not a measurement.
{"formula": "Cu2MgSiTe3S", "space_group": "Cm", "property": "second-order optical susceptibility", "method": {"name": "r²SCAN perturbation theory to third order, for the electrons at low frequency with the ions held, on the structure from r²SCAN+rVV10", "program": "The DFT code, with our own scripts for the figures over directions", "known_error": "In our tests on CdTe, ZnGeP₂, GaAs and ZnO, whose gaps in r²SCAN are under 1.5 eV, the largest entries were 1.2, 1.2, 1.35 and 3.2 times those measured with infrared light (ZnO's by Zu et al., arXiv:2304.14532), and a smaller entry was far rougher."}, "notes": ["The response has local fields but no excitons, and keeps r²SCAN's own gap, which is about 1.2 eV on its k-mesh, though a mesh can miss the band edges.", "d is half of χ⁽²⁾, in Voigt's notation with x along a, y along b and z normal to both. Symmetry, and Kleinman's at low frequency, gives the entries that aren't listed, and all change sign in the inverted crystal.", "A powder's d is Kurtz and Perry's root mean square over orientations, which ignores phase matching. The largest d is a size, without its sign.", "Copper's filled 3d levels lie too high in r²SCAN, which often makes the gap far too narrow, so the electrons' response may be several times too large.", "The values leave out spin–orbit coupling.", "The remaining notes are on the crystal's structure and ground state.", "r²SCAN+rVV10 puts Cu's and Ag's filled d levels too high, so such a compound's gap is typically 0.6 to 1.1 eV too narrow, and can close."], "structure": {"cell": {"a": 8.384, "b": 8.391, "c": 6.968, "beta": 125.8}, "sites": [["Cu", "4b", 0, 0.225, 0], ["Mg", "2a", 0.4545, 0, 0.4455], ["Si", "2a", 0.0048, 0, 0.4664], ["Te", "2a", 0.6314, 0, 0.2041], ["Te", "4b", 0.1253, 0.2365, 0.7413], ["S", "2a", 0.0916, 0, 0.2256]], "relaxed_in": "r²SCAN+rVV10", "starting_structure": "a calculated one from the Open Quantum Materials Database"}, "values": {"powder_d_pm_per_V": 51.8, "largest_d_with_pump_and_harmonic_polarised_alike_pm_per_V": 87.1, "light_polarised_for_that_d": "at θ = 52° from z and φ = 97° from x", "d_pm_per_V": {"d32": 68.3, "d31": -37.1, "d33": 29.4, "d13": -13.9, "d12": -12.2, "d11": -6.74}, "refractive_indices_for_light_polarised": {"at θ = 89° from z and φ = 180° from x": 2.813, "along b": 2.911, "at θ = 1° from z and φ = 0° from x": 3.014}, "miller_ratio_pm_per_V": 0.123}, "ground_state": {"method": "r²SCAN+rVV10", "program": "dft", "energy_above_hull_meV_per_atom": 87, "magnetic_order": "none"}, "notes_on_the_results": {"notes": ["Miller's ratio is the powder's d over the cube of the mean linear susceptibility. The run bounds its own numerical error at 0.03 pm/V in an entry of d."]}, "run_times": {"this_property": ["r²SCAN DFPT Raman tensors and χ⁽²⁾ with their ground state (8 atoms, 4×4×4 k-mesh, 448-point k-mesh for the density and further k-points of its own for the field's response): 20 min on 16 vCPUs (AMD EPYC)."]}}